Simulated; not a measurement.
{"formula": "K3ZnF6", "space_group": "P2_1/c", "property": "plasma frequency and Fermi velocity", "method": {"name": "r²SCAN", "program": "The DFT code and BoltzTraP2 26.3.1", "known_error": "In our tests on 28 metals, its plasma frequencies missed the measured ones by 13% in the median and were mostly too high, most of all in the magnets Fe and FeSn, at 1.7 and 2.6 times the measured."}, "notes": ["BoltzTraP2 interpolated the bands from 490 irreducible k-points. The sums over the Fermi surface are at 300 K, without spin–orbit coupling. The plasma frequency is Drude's, unscreened. All electrons are taken to have one mean free path λ, which isn't calculated. Correlations that make electrons heavier are left out.", "These are the figures of the magnetic order that is given, and can change much with that order.", "The remaining notes are on the crystal's structure and ground state.", "Without a U, r²SCAN can turn an insulating oxide or halide with moments into a metal.", "r²SCAN can give a metal moments that are too large, or that the real one lacks, and can choose the wrong order."], "caution": "The crystal's structure or ground state is in some doubt; see the notes after the results.", "values": {"plasma_frequency_eV": 0.53, "rms_fermi_velocity_1e5_m_per_s": 0.51, "resistivity_times_mean_free_path_1e-16_ohm_m2": 93.4, "lowest_plasma_frequency_eV": 0.46, "highest_plasma_frequency_eV": 0.58, "resistivity_times_mean_free_path_along_best_axis_1e-16_ohm_m2": 82.6, "resistivity_times_mean_free_path_along_worst_axis_1e-16_ohm_m2": 113, "spin_polarisation_of_current_percent": -100}, "structure": {"cell": {"a": 6.076, "b": 6.31, "c": 10.502, "beta": 126.07}, "sites": [["K", "2a", 0, 0, 0], ["K", "4e", 0.267, 0.0509, 0.7479], ["Zn", "2d", 0.5, 0, 0.5], ["F", "4e", 0.1996, 0.0367, 0.2903], ["F", "4e", 0.2803, 0.6775, 0.0387], ["F", "4e", 0.3858, 0.2439, 0.0585]], "relaxed_in": "r²SCAN", "starting_structure": "a calculated one from the Alexandria database"}, "ground_state": {"method": "r²SCAN", "program": "dft", "energy_above_hull_meV_per_atom": 10, "magnetic_order": "ferromagnetic", "kind_of_order_is_decided_in_this_method": false}, "notes_on_the_results": {"notes": ["The plasma frequency is 0.58 eV along b, 0.55 at 2° from a and 0.46 at 2° from the normal to the ab plane, with a root mean square of 0.53.", "The resistivity times λ is 82.6 × 10⁻¹⁶ Ω m² along b, 89.6 at 3° from a and 113 at 3° from the normal to the ab plane, with a harmonic mean of 93.4.", "The mean plasma frequency is 0.00 eV for the majority spin and 0.53 eV for the minority spin, which add in squares. In these sums the two spins have 0.00 and 0.68 states per eV and atom. With one relaxation time, the current's spin polarisation is 100%, in favour of the minority spin.", "The remaining notes are on the crystal's structure and ground state.", "Another structure of this formula, one built by analogy with a form of K₃GaF₆, in space group I4/m, lies 8 meV per atom below the crystal.", "The magnetic order is undecided, since the lowest states are too close to rank with confidence."]}, "run_times": {"this_property": ["r²SCAN single point with band energies, 5 runs (20 atoms, 256 k-points, spin-polarised): from 43 s (bands at 74 k-points) to 2.0 min (bands at 185 k-points) on 16 vCPUs, summing to 5.8 min.", "BoltzTraP2, band interpolation and Boltzmann transport, 3 runs (20 atoms, 6 bands): from 3 s (74 irreducible k-points) to 3 s (490 irreducible k-points) on 4 vCPUs (Intel Xeon), summing to 9 s.", "Together these used 93 vCPU-minutes."]}}